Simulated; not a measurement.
{"material": "amorphous SiO₂/largely crystalline HfO₂ with an oxide layer of 75% V and 25% Nb", "family": "dipole layers between amorphous silica and largely crystalline hafnia", "design": {"dopant": "V", "codopant": "Nb", "share": 25}, "added_cations_1e14_per_cm2": {"Nb": 1.81, "V": 5.44}, "method": "Learned potentials made this structure. NEP89 quenched the two films, and PET-MAD relaxed them, and then, with every mass set to 25 u, melted the middle of the stack at 5000 K, held it at 3200 K for 4.5 ps, cooled it to 1400 K in 9 ps and then to 100 K, and relaxed it. r²SCAN at 500 eV (PAW, Γ point, dipole correction) then relaxed it for up to 12 steps, towards 0.12 eV/Å. Atoms tagged 0 stayed where the potentials put them, and those tagged 2 moved as one body. The undoped stacks' and crystalline oxides' values were calculated beforehand in the DFT code, with the same PAW files. A threshold shift is the vacuum step of a blank, which is the same stack with a layer of HfO₂, less this stack's.", "check_against_measurements": "This method missed its check: for six elements, differences between mean shifts were 0.32 V off, where 0.25 was allowed and predicting no change gives 0.44. That supports a large change's direction, and not its size. The other quantities are unchecked. No measured shift was compared for Nb. No measured shift was compared for V.", "limits": "There is no silicon channel, gate metal or fixed charge, and the layer was put at the interface by hand. The potentials have no explicit long-range electrostatics. PET-MAD's energies favour large dipoles more than r²SCAN's do, so it probably exaggerates differences between layers. The slab's free faces can set its gap. The melt's height is fixed by an assumed volume for each oxide, which the added thickness mostly repeats.", "note": "This is one small glass. Its step scatters from glass to glass by 0.6 to 1.2 V, depending on the layer, so only the mean of many is a prediction. A state's shares are as the DFT code divides it among the atoms, and another division would give other shares.", "zero_of_the_shifts": "The blank only adds HfO₂ to HfO₂, which should shift nothing, yet its vacuum step lies 0.26 ± 0.05 V from that of the stack with no layer, for an unknown cause. So the zero of these shifts is unsure by about that much, and those from the blank were mostly more negative than the measured ones.", "threshold_shift_of_all_cells_V": {"mean": -0.271, "standard_error": 0.072, "cells": 125, "mean_from_the_stack_with_no_layer": -0.012}, "r2SCAN": {"vacuum_step_hafnia_less_silica_eV": 0.291, "slab_gap_eV": 0.564, "highest_filled_state_shares": {"Si": 0.0, "O": 0.96, "Hf": 0.04, "V": 0.0, "Nb": 0.0}, "lowest_empty_state_shares": {"Si": 0.02, "O": 0.25, "Hf": 0.0, "V": 0.72, "Nb": 0.0}, "threshold_shift_V": -2.144, "largest_force_left_eV_per_angstrom": 0.214, "dopants": {"Nb": {"effective_coordination_number": 4.2, "oxygen_bond_angstrom": 1.866, "share_of_its_oxygens_on_Si": 0.22, "share_of_its_oxygens_on_Hf": 0.56}, "V": {"effective_coordination_number": 3.98, "oxygen_bond_angstrom": 1.729, "share_of_its_oxygens_on_Si": 0.17, "share_of_its_oxygens_on_Hf": 0.67}}, "Si_O_Si_bridges": 45, "oxygens_on_one_Si": 6, "O_O_bonds": 0}, "structure_from_the_learned_potentials": {"cell_angstrom": [10.5, 10.5, 30.0], "elements": "Si Si Si O O O O O Si O O O O O O O O O Si O Si O O O Si O O O O O Si O Si O O Si Si O Si Si Si O O O Si O O O Si O O Si O Si Si O O O O O O O O Si O O O Si Si O Si Si Hf O O Hf Hf O Hf O O O O O O Hf O Hf O Hf Hf O O Hf Hf O O O O Hf O O Hf O O O O Hf Hf Hf O Hf O O O O O Hf O O O O O Hf O Hf Hf O Hf O O O Hf O Hf O O O O O Hf O O O O V O V O O V O O V O O Nb O O O O O O O O V O O V Nb O O", "tags": "1010001100100101101101001010101101011000111101100110110100011001010110001221222122211212222212121222111211211122111121211121212211112222212111211111111111111111111111111111", "positions_angstrom": [[5.283, 7.364, 12.652], [5.356, 6.507, 5.889], [5.557, 1.497, 9.193], [4.18, 5.397, 5.728], [1.628, 4.806, 5.657], [1.114, 8.47, 7.823], [4.96, 2.131, 10.56], [5.302, 3.84, 12.34], [8.049, 5.33, 6.101], [6.78, 2.412, 8.554], [1.039, 2.26, 12.99], [6.089, 2.103, 6.037], [2.906, 4.525, 7.952], [9.9, 1.224, 21.052], [0.042, 10.028, 6.024], [8.903, 1.14, 9.864], [6.374, 6.319, 11.993], [6.75, 5.894, 5.296], [3.449, 5.464, 9.18], [7.745, 9.53, 11.092], [1.043, 8.726, 6.231], [5.79, 7.978, 9.627], [2.514, 9.02, 5.672], [9.442, 9.755, 8.357], [10.347, 1.842, 9.524], [4.476, 9.098, 7.575], [2.261, 7.833, 11.5], [7.927, 3.803, 6.609], [1.444, 10.143, 12.551], [8.487, 1.21, 6.806], [8.878, 4.308, 10.861], [1.022, 1.365, 10.526], [0.017, 8.71, 8.981], [9.426, 5.013, 12.251], [3.513, 2.834, 6.015], [0.666, 1.006, 12.071], [8.311, 0.565, 11.268], [0.571, 7.324, 5.571], [4.574, 1.642, 6.388], [4.758, 7.742, 8.409], [5.679, 2.26, 12.028], [9.588, 0.604, 12.256], [5.363, 8.81, 11.913], [5.925, 0.003, 9.672], [0.358, 5.767, 6.01], [9.978, 3.326, 10.166], [0.518, 9.317, 10.36], [5.62, 6.753, 7.472], [9.351, 6.058, 8.535], [2.44, 5.391, 10.46], [8.612, 5.297, 9.665], [4.083, 9.208, 5.994], [4.934, 5.151, 9.927], [2.568, 6.286, 11.795], [9.804, 0.37, 7.228], [9.799, 7.352, 9.374], [4.896, 7.964, 5.27], [0.142, 5.61, 7.63], [4.504, 1.344, 7.993], [7.296, 3.993, 11.063], [3.998, 6.372, 12.49], [0.369, 1.413, 7.933], [4.37, 0.25, 5.571], [5.926, 4.901, 11.262], [9.456, 5.36, 5.274], [10.401, 7.831, 12.526], [3.315, 7.041, 8.576], [1.02, 8.798, 11.784], [6.225, 9.212, 10.579], [8.207, 6.273, 7.421], [3.06, 4.377, 6.329], [7.349, 2.369, 7.018], [4.903, 4.997, 20.663], [9.882, 5.179, 24.674], [6.385, 7.986, 24.729], [9.297, 9.147, 17.911], [1.135, 9.137, 24.298], [9.884, 10.429, 24.675], [8.132, 3.886, 24.303], [7.52, 10.442, 19.08], [1.134, 7.667, 22.908], [1.132, 5.143, 22.716], [2.882, 5.179, 24.669], [9.457, 2.032, 14.901], [7.405, 5.474, 18.597], [2.884, 1.304, 23.199], [6.488, 1.199, 21.076], [8.136, 9.136, 24.302], [6.38, 2.736, 24.73], [6.383, 1.3, 23.205], [1.133, 3.887, 24.297], [8.131, 2.416, 22.916], [6.662, 3.819, 20.601], [2.884, 6.553, 23.199], [8.131, 5.328, 20.589], [4.642, 10.392, 22.717], [6.444, 6.36, 21.126], [2.884, 7.989, 24.725], [4.639, 5.144, 22.718], [4.634, 3.887, 24.3], [1.962, 8.832, 20.385], [2.346, 7.438, 18.264], [0.799, 0.131, 20.035], [8.134, 7.666, 22.913], [2.365, 0.292, 18.411], [5.135, 9.244, 19.969], [8.133, 5.14, 22.719], [3.638, 7.943, 19.75], [0.628, 7.292, 19.792], [2.528, 9.993, 16.555], [4.636, 7.668, 22.911], [9.881, 1.301, 23.202], [8.519, 10.171, 16.442], [0.676, 9.073, 16.771], [10.09, 0.498, 18.345], [2.689, 8.238, 15.423], [8.133, 10.391, 22.72], [1.277, 7.125, 16.577], [6.383, 5.177, 24.677], [10.035, 9.002, 19.868], [1.113, 2.65, 19.257], [3.248, 3.457, 17.66], [1.132, 10.392, 22.715], [8.202, 2.18, 20.36], [9.887, 7.989, 24.726], [8.876, 1.524, 16.879], [4.637, 9.137, 24.3], [1.131, 2.416, 22.908], [1.111, 3.744, 20.936], [1.09, 5.178, 19.605], [10.208, 7.177, 17.999], [9.497, 3.768, 20.825], [6.385, 6.551, 23.203], [4.634, 2.418, 22.91], [9.883, 6.552, 23.201], [6.384, 10.427, 24.678], [2.885, 10.43, 24.668], [9.567, 4.523, 18.092], [2.882, 2.739, 24.723], [4.783, 3.751, 15.559], [3.217, 2.005, 19.238], [2.493, 1.237, 20.938], [9.884, 2.739, 24.727], [3.333, 3.705, 20.484], [0.348, 2.645, 16.831], [10.394, 6.208, 13.178], [10.34, 6.352, 14.814], [4.487, 7.548, 15.781], [6.921, 1.824, 15.943], [3.254, 6.479, 21.018], [0.549, 4.026, 18.014], [1.519, 5.695, 12.89], [9.74, 6.511, 21.048], [6.449, 6.697, 18.048], [7.135, 1.514, 11.867], [1.351, 5.085, 16.892], [0.762, 2.213, 14.911], [4.926, 6.385, 19.005], [5.271, 7.81, 14.218], [2.208, 3.612, 15.027], [5.06, 1.32, 18.83], [8.115, 2.44, 18.479], [4.097, 0.813, 16.062], [5.104, 1.551, 13.377], [4.554, 8.756, 16.919], [6.022, 0.19, 19.725], [7.401, 8.048, 18.183], [1.538, 0.617, 15.247], [3.231, 4.292, 16.198], [5.284, 1.925, 15.256], [3.396, 6.063, 16.045], [5.866, 6.536, 16.399]]}, "structure_after_r2SCAN": {"cell_angstrom": [10.5, 10.5, 30.0], "elements": "Si Si Si O O O O O Si O O O O O O O O O Si O Si O O O Si O O O O O Si O Si O O Si Si O Si Si Si O O O Si O O O Si O O Si O Si Si O O O O O O O O Si O O O Si Si O Si Si Hf O O Hf Hf O Hf O O O O O O Hf O Hf O Hf Hf O O Hf Hf O O O O Hf O O Hf O O O O Hf Hf Hf O Hf O O O O O Hf O O O O O Hf O Hf Hf O Hf O O O Hf O Hf O O O O O Hf O O O O V O V O O V O O V O O Nb O O O O O O O O V O O V Nb O O", "tags": "1010001100100101101101001010101101011000111101100110110100011001010110001221222122211212222212121222111211211122111121211121212211112222212111211111111111111111111111111111", "positions_angstrom": [[5.296, 7.231, 12.722], [5.356, 6.507, 5.889], [5.557, 1.474, 9.2], [4.18, 5.397, 5.728], [1.628, 4.806, 5.657], [1.114, 8.47, 7.823], [4.942, 2.123, 10.541], [5.33, 3.73, 12.379], [8.049, 5.33, 6.101], [6.78, 2.412, 8.554], [0.638, 2.209, 13.087], [6.089, 2.103, 6.037], [2.906, 4.525, 7.952], [9.749, 0.687, 21.025], [0.042, 10.028, 6.024], [8.89, 1.111, 9.884], [6.379, 6.208, 12.016], [6.75, 5.894, 5.296], [3.444, 5.459, 9.187], [7.708, 9.452, 11.043], [1.043, 8.726, 6.231], [5.731, 7.95, 9.661], [2.514, 9.02, 5.672], [9.442, 9.755, 8.357], [10.334, 1.813, 9.536], [4.476, 9.098, 7.575], [2.296, 7.819, 11.556], [7.927, 3.803, 6.609], [1.451, 10.128, 12.565], [8.487, 1.21, 6.806], [8.842, 4.263, 10.805], [0.968, 1.352, 10.589], [0.017, 8.71, 8.981], [9.41, 4.944, 12.195], [3.513, 2.834, 6.015], [0.571, 0.944, 12.123], [8.271, 0.476, 11.255], [0.571, 7.324, 5.571], [4.574, 1.642, 6.388], [4.758, 7.742, 8.409], [5.635, 2.151, 12.03], [9.54, 0.37, 12.23], [5.387, 8.699, 12.003], [5.857, -0.031, 9.723], [0.358, 5.767, 6.01], [9.953, 3.321, 10.069], [0.563, 9.267, 10.362], [5.62, 6.753, 7.472], [9.351, 6.058, 8.535], [2.401, 5.404, 10.434], [8.591, 5.308, 9.658], [4.083, 9.208, 5.994], [4.906, 5.092, 9.946], [2.562, 6.254, 11.796], [9.804, 0.37, 7.228], [9.789, 7.357, 9.36], [4.896, 7.964, 5.27], [0.142, 5.61, 7.63], [4.504, 1.344, 7.993], [7.273, 3.921, 10.998], [4.001, 6.262, 12.462], [0.369, 1.413, 7.933], [4.37, 0.25, 5.571], [5.907, 4.806, 11.281], [9.456, 5.36, 5.274], [10.432, 7.786, 12.566], [3.315, 7.041, 8.576], [1.034, 8.77, 11.81], [6.165, 9.162, 10.633], [8.207, 6.273, 7.421], [3.06, 4.377, 6.329], [7.349, 2.369, 7.018], [4.761, 4.424, 20.645], [9.698, 4.558, 24.654], [6.201, 7.365, 24.709], [9.015, 8.54, 17.849], [0.952, 8.516, 24.278], [9.7, 9.808, 24.655], [7.949, 3.265, 24.283], [7.233, 9.708, 18.832], [0.95, 7.046, 22.888], [0.948, 4.522, 22.696], [2.699, 4.558, 24.649], [8.889, 1.607, 14.897], [6.853, 4.661, 18.562], [2.7, 0.682, 23.179], [6.343, 0.517, 21.006], [7.952, 8.515, 24.282], [6.197, 2.115, 24.71], [6.199, 0.679, 23.185], [0.949, 3.266, 24.278], [7.947, 1.794, 22.896], [6.53, 3.217, 20.702], [2.701, 5.932, 23.18], [7.986, 4.745, 20.487], [4.458, 9.771, 22.697], [6.296, 5.772, 21.074], [2.701, 7.368, 24.705], [4.455, 4.522, 22.698], [4.45, 3.266, 24.28], [1.776, 8.341, 20.355], [2.174, 6.896, 18.335], [0.553, -0.428, 19.932], [7.95, 7.045, 22.894], [2.074, -0.17, 18.313], [4.969, 8.677, 20.016], [7.949, 4.519, 22.699], [3.465, 7.381, 19.818], [0.438, 6.762, 19.831], [1.989, 9.702, 16.432], [4.452, 7.046, 22.891], [9.698, 0.68, 23.182], [8.251, 9.585, 16.373], [0.367, 8.528, 16.607], [9.827, -0.071, 18.253], [2.682, 7.922, 15.641], [7.949, 9.77, 22.7], [1.186, 6.656, 16.642], [6.199, 4.556, 24.657], [9.808, 8.454, 19.82], [0.841, 2.195, 19.116], [3.001, 2.918, 17.576], [0.948, 9.771, 22.696], [7.994, 1.666, 20.488], [9.703, 7.367, 24.706], [8.46, 0.946, 16.924], [4.453, 8.516, 24.28], [0.948, 1.795, 22.888], [0.911, 2.976, 20.976], [0.93, 4.594, 19.688], [10.09, 6.673, 18.005], [9.364, 3.191, 20.939], [6.201, 5.929, 23.183], [4.45, 1.796, 22.89], [9.699, 5.931, 23.181], [6.2, 9.806, 24.658], [2.701, 9.808, 24.648], [9.201, 4.251, 18.561], [2.698, 2.118, 24.704], [4.407, 3.219, 15.422], [3.001, 1.529, 19.129], [2.102, 0.872, 20.842], [9.7, 2.117, 24.707], [3.221, 3.135, 20.373], [-0.275, 2.412, 16.843], [10.363, 6.12, 13.132], [10.247, 6.08, 14.75], [4.412, 7.042, 15.828], [6.472, 1.252, 16.077], [3.052, 5.9, 21.03], [0.183, 3.7, 18.21], [1.494, 5.637, 12.858], [9.525, 5.958, 21.019], [6.136, 5.998, 17.941], [7.112, 1.439, 11.858], [1.034, 4.635, 17.008], [0.153, 1.978, 14.995], [4.654, 5.834, 18.994], [5.271, 7.521, 14.313], [1.774, 3.257, 15.08], [4.785, 0.694, 18.786], [7.863, 1.844, 18.599], [3.703, 0.255, 15.823], [4.993, 1.313, 13.258], [4.777, 7.955, 17.101], [5.833, -0.416, 19.62], [7.302, 7.194, 18.083], [0.935, 0.362, 15.242], [2.907, 3.834, 16.155], [4.946, 1.424, 15.184], [3.108, 5.604, 15.989], [5.6, 5.73, 16.272]]}, "run_times": ["melt and quench of 2 cells with the learned potential PET-MAD, 64 runs (172 atoms): 3,737 to 7,446 s each on 4 vCPUs (AMD EPYC, Intel Xeon).", "r²SCAN relaxation, 128 runs (172 atoms): 113 to 1,363 s each on 16 vCPUs (AMD EPYC, Intel Xeon).", "HSE06 single point, 4 runs (172 atoms): 660 to 1,230 s each on 16 vCPUs (AMD EPYC, Intel Xeon)."]}